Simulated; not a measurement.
{"formula": "BaIn2ZrF8", "space_group": "P2/m", "property": "electric field gradients and quadrupole couplings", "method": {"name": "r²SCAN", "program": "dft", "known_error": "In our tests on 74 crystals, 83 quadrupole couplings of various elements lay typically 10% from the measured ones, and within 25% four times in five, though small ones can be far off."}, "notes": ["The gradients are for atoms at rest. Vzz is the tensor's principal value of largest size. A coupling is the size of eQVzz/h, for the isotope's tabulated quadrupole moment Q (Stone, IAEA, INDC(NDS)-0833, 2021). A site's number counts its element's sites in the structure's order.", "Spin–orbit coupling is left out, which can move the gradients at and beside In. In our tests it moved some heavy elements' by next to nothing, and Bi's in Bi₂Se₃ by over half.", "The remaining notes are on the crystal's structure and ground state.", "The gap of a halide in r²SCAN is typically 25 to 35% too narrow, by our tests."], "caution": "Some of these results are doubtful; see the notes after them.", "values": {"sites": {"Ba": {"Vzz_1e21_V_per_m2": 5.88, "asymmetry": 0.73, "isotope": "137Ba", "quadrupole_coupling_size_MHz": 33.6, "highest_NQR_line_MHz": 18.2}, "In": {"Vzz_1e21_V_per_m2": 6.26, "asymmetry": 0.23, "Vzz_axis": "at 84° to its shortest bond (to F)", "isotope": "115In", "quadrupole_coupling_size_MHz": 117, "highest_NQR_line_MHz": 19.4}, "Zr": {"Vzz_1e21_V_per_m2": 14.3, "asymmetry": 0.3, "isotope": "91Zr", "quadrupole_coupling_size_MHz": 60.9, "highest_NQR_line_MHz": 18.0}, "F1": {"Vzz_1e21_V_per_m2": 0.32, "asymmetry": 0.97}, "F2": {"Vzz_1e21_V_per_m2": 2.37, "asymmetry": 0.06}, "F3": {"Vzz_1e21_V_per_m2": 3.11, "asymmetry": 0.47}}}, "structure": {"cell": {"a": 4.401, "b": 7.918, "c": 6.483, "beta": 93.52}, "sites": [["Ba", "1a", 0, 0, 0], ["In", "2l", 0.5, 0.2493, 0.5], ["Zr", "1b", 0, 0.5, 0], ["F", "2m", 0.4981, 0, 0.2471], ["F", "2n", 0.389, 0.5, 0.1775], ["F", "4o", 0.101, 0.3014, 0.8141]], "relaxed_in": "r²SCAN", "starting_structure": "a calculated one from the Alexandria database"}, "ground_state": {"method": "r²SCAN", "program": "dft", "energy_above_hull_meV_per_atom": 141, "magnetic_order": "none"}, "notes_on_the_results": {"notes": ["By Löwdin's projections, In's p orbital along the axis of Vzz holds 0.14 electrons, and the two across it 0.22 each on average. These counts move charge from anions to cations, so they compare only between sites with like neighbours, and to about 0.03 electron. In our tests an imbalance of under 0.2 electron followed the gradient poorly.", "Where the asymmetry is near 1, Vzz's sign and axis say little."]}, "run_times": {"this_property": ["r²SCAN single point with electric field gradients (12 atoms, 192 k-points): 18 s on 4 vCPUs (AMD EPYC).", "r²SCAN single point (12 atoms, 192 k-points): 28 s on 4 vCPUs (AMD EPYC).", "Together these used 3.1 vCPU-minutes."]}}